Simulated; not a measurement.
{"formula": "NiPdO3", "space_group": "R-3", "property": "dielectric response", "method": {"name": "r²SCAN+U (U = 2.4 eV on Ni) finite displacements for the vibrations and the Born charges, by forces and Berry phases, and HSE06 perturbation theory for the electronic permittivity, at 0 K, in its magnetic order", "program": "dft", "known_error": "In our tests of this method on magnetic insulators in which HSE06 gave a value, most of them with a U, the electronic permittivity was typically 5% from the measured one (12 crystals, whose mean errors reached 10%), and the static one typically 7% (15, many measured at room temperature, whose mean errors reached 21%)."}, "notes": ["Perturbation theory here doesn't take r²SCAN with spin, so the electronic permittivity is HSE06's, on the same structure.", "The indices and the reflectance, at normal incidence, hold well below the gap and above the vibrations, and the polarisability is by Clausius and Mossotti's relation. A single permittivity is a mean over directions, and the single index and the reflectance follow from the mean electronic permittivity. The principal indices are listed lowest first, and the birefringence is their spread.", "Tensors have x along a and y in the plane of a and b, and a Born tensor is that of the atom at its site's listed position, with a row for each direction of the field.", "The listed frequencies are harmonic, at Γ and transverse, with each degenerate set given once. Stability away from Γ wasn't calculated.", "The remaining notes are on the crystal's structure and ground state.", "In our tests on oxides of divalent Mn or Ni, the gap in r²SCAN with a U was mostly too narrow, by up to 1.8 eV.", "r²SCAN+U can choose the wrong magnetic order, or give one to a crystal that really has none."], "values": {"static_permittivity": 11.1, "electronic_permittivity": 7.89, "ionic_permittivity": 3.24, "refractive_index": 2.81, "principal_refractive_indices": [2.675, 2.873, 2.873], "birefringence": 0.197, "reflectance_below_the_gap": 0.225, "electronic_polarisability_Å3_per_formula_unit": 8.57, "static_permittivity_tensor": [[11.2, 0, 0], [0, 11.2, 0], [0, 0, 11.0]], "electronic_permittivity_tensor": [[8.25, 0, 0], [0, 8.25, 0], [0, 0, 7.16]], "born_charges_e": [{"site": "Ni", "mean": 2.12, "tensor": [[1.79, 0.45, 0], [-0.45, 1.79, 0], [0, 0, 2.79]]}, {"site": "Pd", "mean": 2.86, "tensor": [[3.34, -0.2, 0], [0.2, 3.34, 0], [0, 0, 1.88]]}, {"site": "O", "mean": -1.66, "tensor": [[-1.16, 0.04, -0.82], [0.2, -2.26, -0.2], [-0.59, -0.4, -1.56]]}], "infrared_active_frequencies_cm-1": [223, 270, 382, 386, 548, 557, 580, 590], "permittivity_that_each_adds": [0.26, 0.73, 0.0, 0.17, 0.38, 0.83, 0.18, 0.68], "other_optical_frequencies_cm-1": [188, 236, 251, 294, 362, 428, 532, 534, 596, 616], "highest_polar_longitudinal_frequency_cm-1": 652}, "structure": {"cell": {"a": 5.096, "c": 13.755}, "sites": [["Ni", "6c", 0, 0, 0.1434], ["Pd", "6c", 0, 0, 0.3429], ["O", "18f", 0.0071, 0.3076, 0.2507]], "relaxed_in": "r²SCAN+U (U = 2.4 eV on Ni)", "starting_structure": "a guess, made by putting other elements into another crystal's structure, and relaxing or resizing it with learned potentials"}, "ground_state": {"method": "r²SCAN+U", "program": "dft", "energy_above_hull_meV_per_atom": 0, "magnetic_order": "antiferromagnetic"}, "notes_on_the_results": {"notes": ["Of the 3.24 that the ions add to the mean permittivity, 0.83 comes from the vibration at 557 cm⁻¹ (kinetic energy 86% O and 11% Pd), 0.73 from that at 270 cm⁻¹ (72% Ni, 18% Pd and 10% O) and 0.68 from that at 590 cm⁻¹ (90% O). The lowest vibration that adds 0.1 or more is at 223 cm⁻¹ (66% Ni and 30% Pd), and adds 0.26. The polar vibrations' mean frequency, weighted by what each adds and taken over inverse squares, is 377 cm⁻¹.", "The lowest optical vibration's kinetic energy is 76% Ni and 21% Pd, and the highest one's 99% O.", "The structure's symmetry forbids piezoelectricity.", "For comparison, the crystal was relaxed again and calculated wholly in PBEsol, with a U of 6.2 eV on Ni. Its volume there is 0.3% smaller. Its gap on the k-mesh is then 1.53 eV. That gives a mean electronic permittivity of 9.64 and a static one of 12.8, with the lowest vibration at 185 cm⁻¹. That relaxation, and any run in PBEsol with phonons or Berry phases, count in this record's times, but not in its values."]}, "run_times": {"this_property": ["r²SCAN+U finite-difference Γ-point phonons with their ground state (10 atoms, 162 k-points, spin-polarised): 2.4 min on 16 vCPUs (AMD EPYC).", "r²SCAN+U single point with Berry-phase polarisation (10 atoms, 6×6×6 k-mesh, spin-polarised): 18 s on 4 vCPUs (AMD EPYC).", "r²SCAN+U single point with Berry-phase polarisation, 10 runs (10 atoms, 6×6×6 k-mesh, spin-polarised): 19 to 23 s each on 16 vCPUs (AMD EPYC), summing to 3.5 min.", "HSE06 single point (10 atoms, 50 k-points, spin-polarised): 20 s on 16 vCPUs (AMD EPYC).", "HSE06 DFPT permittivity and Born charges with their ground state (10 atoms, 50 k-points, further k-points of its own for the field's response, spin-polarised): 2.2 min on 16 vCPUs (AMD EPYC).", "PBEsol+U single point, 2 runs (10 atoms, spin-polarised): 9 s (98 k-points) and 28 s (432 k-points) on 4 vCPUs (AMD EPYC).", "PBEsol+U relaxation (10 atoms, 98 k-points, spin-polarised, 5 steps): 14 s on 4 vCPUs (AMD EPYC).", "PBEsol+U single point with band energies (10 atoms, 432 k-points, bands at 92 k-points, spin-polarised): 12 s on 16 vCPUs (AMD EPYC).", "PBEsol+U single point with band energies, 2 runs (10 atoms, 432 k-points, spin-polarised): 28 s (bands at 30 k-points) and 33 s (bands at 68 k-points) on 4 vCPUs (AMD EPYC).", "PBEsol+U DFPT Γ-point phonons, permittivity and Born charges with their ground state (10 atoms, 162 k-points, further k-points of its own for the field's response, spin-polarised): 55 s on 16 vCPUs (AMD EPYC).", "Together these used 2.7 vCPU-hours."]}}